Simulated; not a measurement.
{"formula": "V2O5", "space_group": "Pmmn", "property": "large polarons", "method": {"name": "r²SCAN+rVV10, by Fröhlich's model and Feynman's solution of it, from the band masses, the Born charges and the vibrations at Γ, with the response to a field in r²SCAN", "program": "dft", "known_error": "In our tests on six simple semiconductors and halides, the electrons' coupling lay within 20% of the value that follows from measurements in five (listed by Devreese, arXiv:cond-mat/0004497) and was half of it in CuCl (whose measured phonon we took from memory), and holes, edges of d or f bands and compounds of Pb, Bi or Po weren't tested."}, "notes": ["Masses are in electron masses, at the polar phonons' energy from each band edge, and α is the Fröhlich coupling. The model leaves out short-range forces, which can trap a carrier whatever its α.", "Here k is in the reciprocal vectors of the cell that is given.", "The remaining notes are on the crystal's structure and ground state.", "A real form can lie above another if it is made at high pressure or temperature. DFT can also misrank two forms, as r²SCAN puts rutile above anatase, and hcp Co above bcc.", "In our tests on thirteen oxides of pentavalent V, the gap in r²SCAN was from 13% narrower than the measured one to 30% wider, and more often wider."], "caution": "The crystal's structure or ground state is in some doubt; see the notes after the results.", "structure": {"origin_choice": 2, "cell": {"a": 3.535, "b": 11.564, "c": 4.222}, "sites": [["V", "4e", 0.25, 0.1018, 0.1118], ["O", "2a", 0.25, 0.25, 0.0064], ["O", "4e", 0.25, 0.1032, 0.4852], ["O", "4e", 0.25, 0.5687, 0.9962]], "relaxed_in": "r²SCAN+rVV10", "starting_structure": "a calculated one from the Materials Project"}, "values": {"electron_frohlich_coupling": 2.8, "electron_polaron_binding_meV": 255, "electron_polaron_mass_m_e": 6.1, "hole_frohlich_coupling": 3.01, "hole_polaron_binding_meV": 283, "hole_polaron_mass_m_e": 6.8, "mean_longitudinal_polar_phonon_meV": 88}, "ground_state": {"method": "r²SCAN+rVV10", "program": "dft", "energy_above_hull_meV_per_atom": 13, "magnetic_order": "none"}, "notes_on_the_results": {"notes": ["ε∞ is 5.26 and ε₀ is 18.1, and 1/ε∞ − 1/ε₀, as a mean over directions, is 0.128. The longitudinal polar modes that screen most lie between 49 and 132 meV.", "Electrons, at Γ: the conductivity mass is 3.2, and α uses ⟨√m⟩² = 3.0. Summed over the polar modes, α is 2.80, and with a mean phonon of 88 meV the length √(ħ/2mω) is 3.8 Å. The polaron is bound by 255 meV, and its mass is 6.1. By direction and band, the masses run from about 1.8 to 5.8 or more, so one mass stands for them only roughly. So heavy a carrier, with so short a length, may really be a small polaron, which this model doesn't describe.", "Holes, at a point near k = (0.47, 0, 0.5): the conductivity mass is 2.8, and α uses ⟨√m⟩² = 3.5, over 2 bands. Summed over the polar modes, α is 3.01, and with a mean phonon of 90 meV the length √(ħ/2mω) is 3.5 Å. The polaron is bound by 283 meV, and its mass is 6.8. With the band's anisotropy, the coupling adds to the polaron's mass, to first order, as α = 4.16 would in a round band. The bands' mixing, which is left out, would make the polaron heavier. By direction and band, the masses run from about 1.1 to 18 or more, so one mass stands for them only roughly. So heavy a carrier, with so short a length, may really be a small polaron, which this model doesn't describe. Another valley at the zone-boundary point k = (0, 0, 0.5), 0.13 eV further from the gap, is left out.", "Each band within 0.12 eV of an edge is calculated out to 0.4 Å⁻¹ from it, and interpolated smoothly between the calculated directions. The conductivity mass is from the carriers' mean squared speed in those bands, by Boltzmann's weights. Their kT is set to two fifths of the phonons' energy, so that a parabolic band's current would be carried at that energy.", "For the coupling and the range of masses, a band is taken as a parabola in each direction, which understates α and the polaron's mass where it flattens further out. Where it doesn't reach the phonons' energy, the parabola is fitted where it comes nearest to that, and is rough. In the coupling, a split-off band counts by its Boltzmann factor at 300 K, or is left out if it's over 0.04 eV away and flat in some direction. A polaron's mass is the conductivity mass times the factor that Feynman's whole solution gives for the ellipsoid that best fits its band.", "The remaining notes are on the crystal's structure and ground state.", "The crystal's relaxation began in space group Pnma with 28 atoms in the primitive cell, and ended within 0.03 Å of the higher symmetry of space group Pmmn.", "The crystal lies 13 meV per atom above another structure of this formula, one from our own calculations in space group P4/n."]}, "run_times": {"this_property": ["r²SCAN+rVV10 finite-difference Γ-point phonons with their ground state (14 atoms, 100 k-points): 48 s on 16 vCPUs (AMD EPYC).", "r²SCAN DFPT permittivity and Born charges with their ground state (14 atoms, 100 k-points, further k-points of its own for the field's response): 12 s on 16 vCPUs (AMD EPYC).", "r²SCAN+rVV10 single point with band energies, 2 runs (14 atoms, 48 k-points): 6 s (bands at 56 k-points) and 8 s (bands at 106 k-points) on 16 vCPUs (AMD EPYC).", "r²SCAN+rVV10 single point with band energies, 7 runs (14 atoms, 48 k-points): from 7 s (bands at 1 k-point) to 8 s (bands at 8 k-points) on 4 vCPUs (AMD EPYC), summing to 52 s.", "r²SCAN+rVV10 single point with band energies, 20 runs (14 atoms, 48 k-points): from 5 s to 35 s (both of those: bands at 8 k-points) on 4 vCPUs (Intel Xeon), summing to 4.1 min.", "Together these used 40 vCPU-minutes."]}}